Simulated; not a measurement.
{"material": "amorphous SiO₂/largely crystalline HfO₂ with an oxide layer of 50% La and 50% Na", "family": "dipole layers between amorphous silica and largely crystalline hafnia", "design": {"dopant": "Na", "codopant": "La", "share": 50}, "added_cations_1e14_per_cm2": {"La": 3.63, "Na": 3.63}, "method": "Learned potentials made this structure. NEP89 quenched the two films, and PET-MAD relaxed them, and then, with every mass set to 25 u, melted the middle of the stack at 5000 K, held it at 3200 K for 4.5 ps, cooled it to 1400 K in 9 ps and then to 100 K, and relaxed it. r²SCAN at 500 eV (PAW, Γ point, dipole correction) then relaxed it for up to 12 steps, towards 0.12 eV/Å. Atoms tagged 0 stayed where the potentials put them, and those tagged 2 moved as one body. The undoped stacks' and crystalline oxides' values were calculated beforehand in the DFT code, with the same PAW files. A threshold shift is the vacuum step of a blank, which is the same stack with a layer of HfO₂, less this stack's.", "check_against_measurements": "This method missed its check: for six elements, differences between mean shifts were 0.32 V off, where 0.25 was allowed and predicting no change gives 0.44. That supports a large change's direction, and not its size. The other quantities are unchecked. No measured shift was compared for Na.", "limits": "There is no silicon channel, gate metal or fixed charge, and the layer was put at the interface by hand. The potentials have no explicit long-range electrostatics. PET-MAD's energies favour large dipoles more than r²SCAN's do, so it probably exaggerates differences between layers. The slab's free faces can set its gap. The melt's height is fixed by an assumed volume for each oxide, which the added thickness mostly repeats.", "note": "This is one small glass. Its step scatters from glass to glass by 0.6 to 1.2 V, depending on the layer, so only the mean of many is a prediction. A state's shares are as the DFT code divides it among the atoms, and another division would give other shares.", "zero_of_the_shifts": "The blank only adds HfO₂ to HfO₂, which should shift nothing, yet its vacuum step lies 0.26 ± 0.05 V from that of the stack with no layer, for an unknown cause. So the zero of these shifts is unsure by about that much, and those from the blank were mostly more negative than the measured ones.", "threshold_shift_of_all_cells_V": {"mean": -1.167, "standard_error": 0.083, "cells": 125, "mean_from_the_stack_with_no_layer": -0.897}, "r2SCAN": {"vacuum_step_hafnia_less_silica_eV": -1.008, "slab_gap_eV": 4.291, "highest_filled_state_shares": {"Si": 0.01, "O": 0.93, "Hf": 0.02, "La": 0.03, "Na": 0.01}, "lowest_empty_state_shares": {"Si": 0.0, "O": 0.39, "Hf": 0.61, "La": 0.0, "Na": 0.0}, "threshold_shift_V": 0.156, "largest_force_left_eV_per_angstrom": 0.095, "dopants": {"La": {"effective_coordination_number": 6.16, "oxygen_bond_angstrom": 2.444, "share_of_its_oxygens_on_Si": 0.21, "share_of_its_oxygens_on_Hf": 0.84}, "Na": {"effective_coordination_number": 3.5, "oxygen_bond_angstrom": 2.356, "share_of_its_oxygens_on_Si": 0.5, "share_of_its_oxygens_on_Hf": 0.67}}, "Si_O_Si_bridges": 44, "oxygens_on_one_Si": 8, "O_O_bonds": 0}, "structure_from_the_learned_potentials": {"cell_angstrom": [10.5, 10.5, 29.0], "elements": "Si O Si O O O O O O Si O O O O Si Si O Si O Si O O O O Si O Si Si O O Si O O Si Si Si O O O Si O Si O O O Si Si Si Si O O O O O O O O O O O Si Si O O Si O O Si O O O O O O O Hf Hf O O Hf O O O Hf O O Hf O Hf O O Hf O Hf O O Hf Hf O O Hf O O Hf O O O O Hf Hf Hf O O O O O Hf O Hf O O O O O O O O Hf Hf O O O Hf Hf Hf O O O O O O Hf Hf O O La Na La O O O O La Na La Na Na O O O", "tags": "0001010000110101000111100111100111110110010100100001100100011101111000111121211111212121212121111122121121212222111221222221121112212212122212221111111111111111", "positions_angstrom": [[9.522, 5.212, 6.532], [1.116, 10.161, 7.742], [8.882, 2.516, 6.525], [1.382, 10.327, 11.848], [2.77, 6.05, 5.699], [7.496, 3.742, 13.358], [8.828, 3.955, 5.748], [6.67, 3.954, 9.098], [2.35, 8.626, 5.817], [1.227, 9.735, 6.153], [1.61, 8.642, 14.871], [9.481, 5.816, 12.351], [7.623, 1.512, 6.258], [4.418, 8.354, 10.103], [9.323, 7.994, 6.472], [3.491, 4.44, 9.223], [2.025, 3.406, 5.437], [4.542, 7.228, 8.982], [2.175, 1.933, 7.488], [2.767, 0.433, 11.248], [9.201, 10.407, 10.901], [0.837, 1.899, 9.676], [2.59, 2.032, 11.625], [5.944, 7.46, 8.164], [6.15, 8.318, 6.784], [7.102, 6.55, 14.012], [0.008, 8.507, 14.629], [9.877, 7.544, 9.564], [2.807, 0.289, 9.627], [8.635, 5.38, 7.899], [1.447, 2.0, 6.03], [6.554, 9.926, 10.547], [6.136, 2.674, 11.239], [5.266, 9.134, 11.222], [9.943, 4.987, 11.116], [1.522, 2.94, 10.772], [1.71, 0.561, 5.31], [4.264, 3.058, 9.477], [5.727, 8.05, 12.31], [3.375, 7.465, 6.268], [9.518, 6.581, 5.689], [6.015, 3.668, 12.65], [7.717, 8.217, 6.364], [4.36, 5.749, 9.595], [3.365, 7.484, 7.893], [2.111, 4.739, 6.413], [10.472, 9.54, 11.637], [8.258, 4.146, 8.875], [6.875, 0.624, 7.424], [3.033, 4.495, 7.709], [9.944, 7.774, 7.978], [4.135, 10.22, 11.836], [0.347, 3.676, 11.61], [5.924, 9.937, 6.876], [8.842, 2.826, 8.123], [0.349, 8.443, 10.503], [4.935, 7.755, 5.812], [0.576, 4.932, 6.912], [10.242, 9.147, 5.783], [10.348, 6.034, 9.931], [8.041, 9.766, 9.854], [5.813, 2.697, 9.602], [5.98, 1.523, 8.416], [8.378, 8.166, 9.871], [5.67, 6.635, 13.257], [8.762, 4.131, 10.393], [10.034, 9.06, 13.109], [1.67, 0.915, 8.64], [10.326, 1.927, 6.153], [8.086, 10.448, 8.269], [2.196, 4.272, 10.157], [5.516, 5.221, 12.361], [4.909, 8.892, 19.645], [7.04, 3.941, 18.576], [1.456, 4.657, 23.686], [8.86, 5.478, 14.219], [8.461, 6.102, 22.156], [6.507, 9.054, 17.63], [8.468, 6.264, 19.981], [10.22, 7.675, 19.599], [4.5, 6.928, 14.304], [1.327, 8.734, 19.103], [6.704, 2.267, 21.68], [10.383, 2.213, 19.505], [1.449, 2.214, 23.623], [6.627, 6.438, 17.976], [3.204, 3.51, 23.262], [1.435, 6.318, 20.038], [6.706, 3.517, 23.266], [1.628, 3.515, 19.483], [4.959, 9.908, 23.682], [3.165, 2.151, 19.599], [10.203, 7.509, 21.665], [3.203, 7.719, 19.38], [8.443, 1.457, 19.869], [10.261, 6.422, 17.963], [8.452, 5.314, 18.082], [4.867, 10.263, 17.8], [6.709, 10.236, 21.869], [8.462, 9.914, 23.68], [6.527, 2.265, 19.537], [3.209, 4.981, 21.87], [10.056, 3.878, 14.564], [6.648, 7.879, 19.445], [10.205, 10.236, 21.859], [9.906, 3.798, 18.199], [3.204, 2.26, 21.675], [0.007, 1.16, 17.852], [4.959, 0.851, 22.16], [10.209, 8.763, 23.248], [1.456, 0.848, 22.148], [10.198, 2.263, 21.669], [3.466, 8.753, 17.604], [4.51, 0.234, 15.858], [8.57, 8.806, 19.317], [8.457, 2.221, 23.632], [4.959, 6.099, 22.159], [6.398, 1.307, 17.788], [3.21, 8.762, 23.253], [6.719, 7.515, 21.674], [3.212, 7.508, 21.67], [3.211, 10.232, 21.862], [4.953, 4.66, 23.69], [4.705, 3.516, 19.536], [3.235, 1.228, 17.861], [1.458, 7.466, 23.618], [4.931, 1.009, 20.007], [1.334, 5.067, 18.266], [10.496, 2.75, 16.083], [8.468, 7.471, 23.631], [6.708, 4.987, 21.877], [1.648, 4.042, 16.584], [8.457, 0.855, 22.154], [1.458, 6.094, 22.152], [5.083, 5.057, 18.337], [4.952, 2.217, 23.636], [1.463, 1.044, 20.098], [4.964, 7.467, 23.629], [8.458, 4.665, 23.687], [10.208, 4.981, 21.866], [4.983, 6.379, 20.0], [6.714, 8.764, 23.258], [10.204, 3.511, 23.258], [1.46, 9.908, 23.673], [1.36, 1.477, 15.438], [3.463, 2.362, 15.547], [2.463, 6.445, 15.14], [8.434, 10.437, 17.411], [9.845, 9.381, 15.847], [8.672, 1.828, 16.005], [10.05, 6.965, 14.793], [5.105, 2.938, 13.785], [6.81, 3.036, 15.702], [8.813, 2.308, 12.095], [1.574, 10.003, 16.909], [6.178, 7.411, 15.955], [3.798, 9.135, 14.232], [8.114, 4.974, 16.153], [4.86, 4.027, 16.651], [3.192, 6.014, 18.091]]}, "structure_after_r2SCAN": {"cell_angstrom": [10.5, 10.5, 29.0], "elements": "Si O Si O O O O O O Si O O O O Si Si O Si O Si O O O O Si O Si Si O O Si O O Si Si Si O O O Si O Si O O O Si Si Si Si O O O O O O O O O O O Si Si O O Si O O Si O O O O O O O Hf Hf O O Hf O O O Hf O O Hf O Hf O O Hf O Hf O O Hf Hf O O Hf O O Hf O O O O Hf Hf Hf O O O O O Hf O Hf O O O O O O O O Hf Hf O O O Hf Hf Hf O O O O O O Hf Hf O O La Na La O O O O La Na La Na Na O O O", "tags": "0001010000110101000111100111100111110110010100100001100100011101111000111121211111212121212121111122121121212222111221222221121112212212122212221111111111111111", "positions_angstrom": [[9.522, 5.212, 6.532], [1.116, 10.161, 7.742], [8.882, 2.516, 6.525], [1.386, 10.306, 11.842], [2.77, 6.05, 5.699], [7.397, 3.783, 13.257], [8.828, 3.955, 5.748], [6.67, 3.954, 9.098], [2.35, 8.626, 5.817], [1.227, 9.735, 6.153], [1.5, 8.565, 14.777], [9.442, 5.88, 12.246], [7.623, 1.512, 6.258], [4.392, 8.393, 10.056], [9.323, 7.994, 6.472], [3.498, 4.445, 9.217], [2.025, 3.406, 5.437], [4.542, 7.228, 8.982], [2.175, 1.933, 7.488], [2.758, 0.437, 11.238], [9.227, 10.397, 10.856], [0.839, 1.907, 9.668], [2.564, 2.03, 11.632], [5.944, 7.46, 8.164], [6.15, 8.318, 6.784], [7.008, 6.551, 13.878], [-0.098, 8.425, 14.536], [9.886, 7.534, 9.559], [2.812, 0.302, 9.62], [8.635, 5.38, 7.899], [1.447, 2.0, 6.03], [6.558, 9.922, 10.518], [6.071, 2.641, 11.193], [5.254, 9.158, 11.173], [9.952, 4.996, 11.07], [1.518, 2.949, 10.759], [1.71, 0.561, 5.31], [4.257, 3.057, 9.424], [5.678, 8.041, 12.232], [3.375, 7.465, 6.268], [9.518, 6.581, 5.689], [5.937, 3.666, 12.534], [7.717, 8.217, 6.364], [4.364, 5.754, 9.593], [3.365, 7.484, 7.893], [2.111, 4.739, 6.413], [10.473, 9.526, 11.593], [8.258, 4.146, 8.875], [6.875, 0.624, 7.424], [3.033, 4.495, 7.709], [9.944, 7.774, 7.978], [4.136, 10.24, 11.809], [0.366, 3.708, 11.601], [5.924, 9.937, 6.876], [8.842, 2.826, 8.123], [0.383, 8.435, 10.466], [4.935, 7.755, 5.812], [0.576, 4.932, 6.912], [10.242, 9.147, 5.783], [10.388, 6.023, 9.876], [8.054, 9.761, 9.845], [5.803, 2.696, 9.573], [5.98, 1.523, 8.416], [8.388, 8.156, 9.871], [5.578, 6.612, 13.128], [8.778, 4.127, 10.376], [9.972, 9.009, 13.026], [1.67, 0.915, 8.64], [10.326, 1.927, 6.153], [8.086, 10.448, 8.269], [2.213, 4.273, 10.158], [5.43, 5.213, 12.222], [4.712, 8.9, 19.418], [6.826, 3.939, 18.304], [1.237, 4.666, 23.422], [8.733, 5.458, 14.07], [8.242, 6.111, 21.892], [6.31, 9.08, 17.396], [8.246, 6.276, 19.742], [10.023, 7.688, 19.344], [4.404, 6.887, 14.171], [1.131, 8.742, 18.875], [6.485, 2.276, 21.416], [10.178, 2.228, 19.264], [1.23, 2.223, 23.359], [6.424, 6.446, 17.724], [2.986, 3.519, 22.998], [1.222, 6.321, 19.781], [6.487, 3.526, 23.002], [1.424, 3.53, 19.235], [4.74, 9.917, 23.419], [2.953, 2.177, 19.345], [9.984, 7.518, 21.401], [3.006, 7.725, 19.135], [8.229, 1.468, 19.597], [10.044, 6.424, 17.726], [8.246, 5.326, 17.871], [4.674, 10.285, 17.567], [6.49, 10.245, 21.605], [8.243, 9.923, 23.416], [6.309, 2.276, 19.281], [2.99, 4.99, 21.607], [9.904, 3.816, 14.312], [6.443, 7.89, 19.2], [9.986, 10.245, 21.595], [9.696, 3.815, 17.996], [2.985, 2.268, 21.411], [-0.193, 1.205, 17.592], [4.74, 0.86, 21.896], [9.99, 8.772, 22.985], [1.238, 0.857, 21.884], [9.979, 2.272, 21.405], [3.291, 8.757, 17.376], [4.283, 0.23, 15.63], [8.366, 8.81, 19.078], [8.238, 2.23, 23.368], [4.74, 6.108, 21.895], [6.201, 1.332, 17.518], [2.991, 8.771, 22.989], [6.5, 7.524, 21.41], [2.993, 7.517, 21.406], [2.992, 10.241, 21.598], [4.734, 4.669, 23.427], [4.504, 3.528, 19.286], [3.038, 1.264, 17.604], [1.239, 7.475, 23.354], [4.719, 1.015, 19.732], [1.113, 5.076, 18.022], [10.313, 2.731, 15.876], [8.25, 7.48, 23.367], [6.489, 4.996, 21.613], [1.446, 4.035, 16.357], [8.238, 0.864, 21.89], [1.239, 6.103, 21.888], [4.867, 5.07, 18.086], [4.733, 2.226, 23.372], [1.258, 1.056, 19.832], [4.745, 7.476, 23.365], [8.239, 4.674, 23.423], [9.989, 4.99, 21.602], [4.759, 6.389, 19.74], [6.495, 8.773, 22.995], [9.985, 3.52, 22.994], [1.241, 9.917, 23.409], [1.145, 1.483, 15.163], [3.26, 2.381, 15.282], [2.482, 6.428, 15.212], [8.244, 10.45, 17.181], [9.71, 9.323, 15.72], [8.5, 1.773, 15.679], [9.937, 6.898, 14.713], [5.001, 2.943, 13.649], [6.628, 3.037, 15.568], [9.102, 2.393, 12.639], [1.418, 10.036, 16.7], [6.06, 7.487, 15.749], [3.645, 9.07, 14.09], [7.978, 4.937, 15.955], [4.609, 4.04, 16.42], [2.971, 6.026, 17.82]]}, "run_times": ["melt and quench of 2 cells with the learned potential PET-MAD, 64 runs (160 atoms): 2,275 to 6,032 s each on 4 vCPUs (AMD EPYC, Intel Xeon).", "r²SCAN relaxation, 125 runs (160 atoms): 146 to 963 s each on 16 vCPUs (AMD EPYC, Intel Xeon).", "HSE06 single point, 4 runs (160 atoms): 442 to 851 s each on 16 vCPUs (AMD EPYC, Intel Xeon)."]}